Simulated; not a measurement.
{"material": "amorphous Y₀.₇Hf₀.₃O₁N₀.₄₃ on 4H-SiC", "family": "amorphous insulators on GaN and silicon carbide", "design": {"channel": "4H-SiC", "host": "Y", "guest": "Hf", "share": 0.3, "nitrogen": 0.3}, "what": "one periodic stack of amorphous Y₀.₇Hf₀.₃O₁N₀.₄₃ and 4H-SiC(0001), with two interfaces", "formula": "Hf12Y28C120H24N20O48Si120", "method": "Quenched from the melt with the learned potential PET-MAD, and partly relaxed in r²SCAN with the channel's inner planes held. The barriers use this stack's line-up, HSE06 edges for the channel, and dielectric-dependent PBE0 edges for the vibrating glass. The channel is two mirrored halves, whose backs are capped with hydrogen and face each other across a gap.", "check_against_measurements": {"summary": "Barriers for holes were compared with 18 photoemission values from three groups, mostly of simple oxides on GaN. A change of insulator within one group's values was 0.63 eV off, against 1.03 eV for predicting no change, but among the metal oxides alone it was hardly better than predicting no change. Barriers for electrons failed the same check (1.6 eV off, no better than no change), and oxynitrides, the interface's own dipole and the other properties are unchecked.", "properties": {"barrier for holes": {"bar": "missed, with an error in a change of 0.63 eV, where 0.5 was allowed and predicting no change gives 1.03", "least_change_taken_as_resolved": "0.65 eV"}}, "failed": {"barrier for electrons": "an error in a change of 1.63 eV, against a bar of 0.50 and 1.60 for predicting no change"}}, "known_limit": "Against 12 measured cases on GaN and SiC, ten of this method's conduction edges were within about 0.8 eV, as often high as low. MgO's was about 3 eV too low, and that of an oxide of Al and Ti 1.5 eV too high. So a change in the barrier for electrons between insulators was no better than predicting none.", "caveats": ["By our own rule, a cell is partly crystallised if its cations' strongest Bragg peak is over half a perfect crystal's. Glassy ones have 0.15 to 0.4 of it, and some lie between.", "The hybrid's gaps of these glasses can miss those of real films by about 2 eV either way. Silica's is 9.9 eV against a measured 8.9 (Afanas'ev and Stesmans, 2000), and MgO's barriers on GaN are 2.3 eV for holes and 0.1 for electrons, against a measured 1.2 and 2.8 (Supardan and colleagues, 2019)."], "quench_ps": 13.8, "partly_crystallised": false, "strongest_bragg_peak_of_the_cations": 0.392, "barriers_ev": {"electrons": 0.174, "holes": 0.628}, "r2scan_gap_at_one_k_point_ev": 1.386, "largest_force_left_ev_angstrom": 0.111, "structure_from_learned_potential": {"lattice_angstrom": [[9.228, 5.328, 0.0], [-9.228, 5.328, 0.0], [0.0, 0.0, 45.98]], "sites_fractional": [["Si", 0.9994, 0.5034, 0.5937], ["Si", 0.1633, 0.8348, 0.5995], ["Si", 0.0081, 0.0016, 0.5957], ["Si", 0.1582, 0.3282, 0.5942], ["Si", 0.3275, 0.6637, 0.596], ["Si", 0.3363, 0.1785, 0.5984], ["Si", 0.4994, 0.508, 0.599], ["Si", 0.6673, 0.8406, 0.5966], ["Si", 0.4989, 0.006, 0.596], ["Si", 0.6651, 0.3429, 0.5984], ["Si", 0.8336, 0.6735, 0.5965], ["Si", 0.8294, 0.176, 0.5947], ["C", 0.1668, 0.6725, 0.5826], ["C", 0.3298, 0.0039, 0.5845], ["C", 0.1683, 0.1681, 0.5814], ["C", 0.3293, 0.4991, 0.5828], ["C", 0.4974, 0.8352, 0.5831], ["C", 0.5008, 0.3419, 0.583], ["C", 0.6666, 0.6729, 0.5831], ["C", 0.8371, 0.0068, 0.5836], ["C", 0.6627, 0.1728, 0.582], ["C", 0.8319, 0.5056, 0.5826], ["C", 0.0007, 0.8339, 0.5822], ["C", 0.9969, 0.3366, 0.5806], ["Si", 0.1666, 0.668, 0.5415], ["Si", 0.3321, 0.0007, 0.5425], ["Si", 0.1676, 0.1667, 0.5411], ["Si", 0.3332, 0.4996, 0.5416], ["Si", 0.4995, 0.8334, 0.5417], ["Si", 0.5002, 0.3349, 0.5422], ["Si", 0.6664, 0.6672, 0.5419], ["Si", 0.8341, 0.0009, 0.5418], ["Si", 0.6654, 0.168, 0.5413], ["Si", 0.8329, 0.5007, 0.5415], ["Si", 0.0005, 0.8332, 0.5414], ["Si", 0.9995, 0.334, 0.5404], ["C", 0.1667, 0.5, 0.5277], ["C", 0.3333, 0.8333, 0.5277], ["C", 0.1667, 1.0, 0.5277], ["C", 0.3333, 0.3333, 0.5277], ["C", 0.5, 0.6667, 0.5277], ["C", 0.5, 0.1667, 0.5277], ["C", 0.6667, 0.5, 0.5277], ["C", 0.8333, 0.8333, 0.5277], ["C", 0.6667, 1.0, 0.5277], ["C", 0.8333, 0.3333, 0.5277], ["C", 0.0, 0.6667, 0.5277], ["C", 0.0, 0.1667, 0.5277], ["Si", 0.1667, 0.5, 0.4865], ["Si", 0.3333, 0.8333, 0.4865], ["Si", 0.1667, 1.0, 0.4865], ["Si", 0.3333, 0.3333, 0.4865], ["Si", 0.5, 0.6667, 0.4865], ["Si", 0.5, 0.1667, 0.4865], ["Si", 0.6667, 0.5, 0.4865], ["Si", 0.8333, 0.8333, 0.4865], ["Si", 0.6667, 1.0, 0.4865], ["Si", 0.8333, 0.3333, 0.4865], ["Si", 0.0, 0.6667, 0.4865], ["Si", 0.0, 0.1667, 0.4865], ["C", 0.1667, 0.6667, 0.4728], ["C", 0.3333, 0.0, 0.4728], ["C", 0.1667, 0.1667, 0.4728], ["C", 0.3333, 0.5, 0.4728], ["C", 0.5, 0.8333, 0.4728], ["C", 0.5, 0.3333, 0.4728], ["C", 0.6667, 0.6667, 0.4728], ["C", 0.8333, 0.0, 0.4728], ["C", 0.6667, 0.1667, 0.4728], ["C", 0.8333, 0.5, 0.4728], ["C", 0.0, 0.8333, 0.4728], ["C", 0.0, 0.3333, 0.4728], ["Si", 0.1667, 0.6667, 0.4317], ["Si", 0.3333, 0.0, 0.4317], ["Si", 0.1667, 0.1667, 0.4317], ["Si", 0.3333, 0.5, 0.4317], ["Si", 0.5, 0.8333, 0.4317], ["Si", 0.5, 0.3333, 0.4317], ["Si", 0.6667, 0.6667, 0.4317], ["Si", 0.8333, 0.0, 0.4317], ["Si", 0.6667, 0.1667, 0.4317], ["Si", 0.8333, 0.5, 0.4317], ["Si", 0.0, 0.8333, 0.4317], ["Si", 0.0, 0.3333, 0.4317], ["C", 1.0, 0.5, 0.4181], ["C", 0.1667, 0.8333, 0.4181], ["C", 0.0, 0.0, 0.4181], ["C", 0.1667, 0.3333, 0.4181], ["C", 0.3333, 0.6667, 0.4181], ["C", 0.3333, 0.1667, 0.4181], ["C", 0.5, 0.5, 0.4181], ["C", 0.6667, 0.8333, 0.4181], ["C", 0.5, 1.0, 0.4181], ["C", 0.6667, 0.3333, 0.4181], ["C", 0.8333, 0.6667, 0.4181], ["C", 0.8333, 0.1667, 0.4181], ["Si", 1.0, 0.5, 0.377], ["Si", 0.1667, 0.8333, 0.377], ["Si", 0.0, 0.0, 0.377], ["Si", 0.1667, 0.3333, 0.377], ["Si", 0.3333, 0.6667, 0.377], ["Si", 0.3333, 0.1667, 0.377], ["Si", 0.5, 0.5, 0.377], ["Si", 0.6667, 0.8333, 0.377], ["Si", 0.5, 1.0, 0.377], ["Si", 0.6667, 0.3333, 0.377], ["Si", 0.8333, 0.6667, 0.377], ["Si", 0.8333, 0.1667, 0.377], ["C", 0.1667, 0.6667, 0.3632], ["C", 0.3333, 0.0, 0.3632], ["C", 0.1667, 0.1667, 0.3632], ["C", 0.3333, 0.5, 0.3632], ["C", 0.5, 0.8333, 0.3632], ["C", 0.5, 0.3333, 0.3632], ["C", 0.6667, 0.6667, 0.3632], ["C", 0.8333, 0.0, 0.3632], ["C", 0.6667, 0.1667, 0.3632], ["C", 0.8333, 0.5, 0.3632], ["C", 0.0, 0.8333, 0.3632], ["C", 0.0, 0.3333, 0.3632], ["H", 0.1667, 0.6667, 0.34], ["H", 0.3333, 0.0, 0.34], ["H", 0.1667, 0.1667, 0.34], ["H", 0.3333, 0.5, 0.34], ["H", 0.5, 0.8333, 0.34], ["H", 0.5, 0.3333, 0.34], ["H", 0.6667, 0.6667, 0.34], ["H", 0.8333, 0.0, 0.34], ["H", 0.6667, 0.1667, 0.34], ["H", 0.8333, 0.5, 0.34], ["H", 0.0, 0.8333, 0.34], ["H", 0.0, 0.3333, 0.34], ["Si", 0.99, 0.4899, 0.0004], ["Si", 0.1628, 0.8307, 0.0009], ["Si", 0.9985, 0.9991, 0.0013], ["Si", 0.1691, 0.3394, 0.0006], ["Si", 0.3287, 0.6693, 0.9975], ["Si", 0.3291, 0.1655, 0.998], ["Si", 0.5019, 0.5055, 0.9967], ["Si", 0.6688, 0.8363, 0.9989], ["Si", 0.5056, 0.0017, 0.9994], ["Si", 0.665, 0.3348, 0.9984], ["Si", 0.8346, 0.6667, 0.9984], ["Si", 0.8435, 0.1655, 0.9995], ["C", 0.1606, 0.6627, 0.0135], ["C", 0.3346, 0.0006, 0.0125], ["C", 0.1669, 0.1691, 0.0135], ["C", 0.336, 0.5049, 0.0128], ["C", 0.4995, 0.8334, 0.0128], ["C", 0.4971, 0.3334, 0.0119], ["C", 0.6681, 0.6681, 0.0126], ["C", 0.8335, 0.9987, 0.0146], ["C", 0.6727, 0.1697, 0.0123], ["C", 0.829, 0.4991, 0.0137], ["C", 0.999, 0.8331, 0.0141], ["C", 0.0019, 0.3323, 0.0147], ["Si", 0.1658, 0.6657, 0.0544], ["Si", 0.334, 0.0005, 0.0542], ["Si", 0.1667, 0.1669, 0.0547], ["Si", 0.3344, 0.5014, 0.054], ["Si", 0.4997, 0.8329, 0.054], ["Si", 0.4994, 0.3337, 0.0537], ["Si", 0.6665, 0.6665, 0.0538], ["Si", 0.8334, 0.9996, 0.055], ["Si", 0.668, 0.1674, 0.054], ["Si", 0.8321, 0.4999, 0.0545], ["Si", 0.9991, 0.833, 0.0549], ["Si", 0.0004, 0.3332, 0.0551], ["C", 0.1667, 0.5, 0.0683], ["C", 0.3333, 0.8333, 0.0683], ["C", 0.1667, 1.0, 0.0683], ["C", 0.3333, 0.3333, 0.0683], ["C", 0.5, 0.6667, 0.0683], ["C", 0.5, 0.1667, 0.0683], ["C", 0.6667, 0.5, 0.0683], ["C", 0.8333, 0.8333, 0.0683], ["C", 0.6667, 1.0, 0.0683], ["C", 0.8333, 0.3333, 0.0683], ["C", 0.0, 0.6667, 0.0683], ["C", 0.0, 0.1667, 0.0683], ["Si", 0.1667, 0.5, 0.1095], ["Si", 0.3333, 0.8333, 0.1095], ["Si", 0.1667, 1.0, 0.1095], ["Si", 0.3333, 0.3333, 0.1095], ["Si", 0.5, 0.6667, 0.1095], ["Si", 0.5, 0.1667, 0.1095], ["Si", 0.6667, 0.5, 0.1095], ["Si", 0.8333, 0.8333, 0.1095], ["Si", 0.6667, 1.0, 0.1095], ["Si", 0.8333, 0.3333, 0.1095], ["Si", 0.0, 0.6667, 0.1095], ["Si", 0.0, 0.1667, 0.1095], ["C", 0.1667, 0.6667, 0.1232], ["C", 0.3333, 0.0, 0.1232], ["C", 0.1667, 0.1667, 0.1232], ["C", 0.3333, 0.5, 0.1232], ["C", 0.5, 0.8333, 0.1232], ["C", 0.5, 0.3333, 0.1232], ["C", 0.6667, 0.6667, 0.1232], ["C", 0.8333, 0.0, 0.1232], ["C", 0.6667, 0.1667, 0.1232], ["C", 0.8333, 0.5, 0.1232], ["C", 0.0, 0.8333, 0.1232], ["C", 0.0, 0.3333, 0.1232], ["Si", 0.1667, 0.6667, 0.1643], ["Si", 0.3333, 0.0, 0.1643], ["Si", 0.1667, 0.1667, 0.1643], ["Si", 0.3333, 0.5, 0.1643], ["Si", 0.5, 0.8333, 0.1643], ["Si", 0.5, 0.3333, 0.1643], ["Si", 0.6667, 0.6667, 0.1643], ["Si", 0.8333, 0.0, 0.1643], ["Si", 0.6667, 0.1667, 0.1643], ["Si", 0.8333, 0.5, 0.1643], ["Si", 0.0, 0.8333, 0.1643], ["Si", 0.0, 0.3333, 0.1643], ["C", 1.0, 0.5, 0.1779], ["C", 0.1667, 0.8333, 0.1779], ["C", 0.0, 0.0, 0.1779], ["C", 0.1667, 0.3333, 0.1779], ["C", 0.3333, 0.6667, 0.1779], ["C", 0.3333, 0.1667, 0.1779], ["C", 0.5, 0.5, 0.1779], ["C", 0.6667, 0.8333, 0.1779], ["C", 0.5, 1.0, 0.1779], ["C", 0.6667, 0.3333, 0.1779], ["C", 0.8333, 0.6667, 0.1779], ["C", 0.8333, 0.1667, 0.1779], ["Si", 1.0, 0.5, 0.219], ["Si", 0.1667, 0.8333, 0.219], ["Si", 0.0, 0.0, 0.219], ["Si", 0.1667, 0.3333, 0.219], ["Si", 0.3333, 0.6667, 0.219], ["Si", 0.3333, 0.1667, 0.219], ["Si", 0.5, 0.5, 0.219], ["Si", 0.6667, 0.8333, 0.219], ["Si", 0.5, 1.0, 0.219], ["Si", 0.6667, 0.3333, 0.219], ["Si", 0.8333, 0.6667, 0.219], ["Si", 0.8333, 0.1667, 0.219], ["C", 0.1667, 0.6667, 0.2328], ["C", 0.3333, 0.0, 0.2328], ["C", 0.1667, 0.1667, 0.2328], ["C", 0.3333, 0.5, 0.2328], ["C", 0.5, 0.8333, 0.2328], ["C", 0.5, 0.3333, 0.2328], ["C", 0.6667, 0.6667, 0.2328], ["C", 0.8333, 0.0, 0.2328], ["C", 0.6667, 0.1667, 0.2328], ["C", 0.8333, 0.5, 0.2328], ["C", 0.0, 0.8333, 0.2328], ["C", 0.0, 0.3333, 0.2328], ["H", 0.1667, 0.6667, 0.256], ["H", 0.3333, 0.0, 0.256], ["H", 0.1667, 0.1667, 0.256], ["H", 0.3333, 0.5, 0.256], ["H", 0.5, 0.8333, 0.256], ["H", 0.5, 0.3333, 0.256], ["H", 0.6667, 0.6667, 0.256], ["H", 0.8333, 0.0, 0.256], ["H", 0.6667, 0.1667, 0.256], ["H", 0.8333, 0.5, 0.256], ["H", 0.0, 0.8333, 0.256], ["H", 0.0, 0.3333, 0.256], ["O", 0.1936, 0.8143, 0.9044], ["O", 0.4708, 0.3368, 0.8712], ["Y", 0.5126, 0.2866, 0.786], ["Hf", 0.0816, 0.8847, 0.7489], ["Y", 0.6578, 0.182, 0.6623], ["Y", 0.9032, 0.5306, 0.6564], ["O", 0.8832, 0.7171, 0.7589], ["N", 0.562, 0.7436, 0.692], ["Hf", 0.2377, 0.2117, 0.8731], ["Hf", 0.5884, 0.9204, 0.824], ["Y", 0.928, 0.0973, 0.6552], ["O", 0.074, 0.2415, 0.6877], ["N", 0.3074, 0.6666, 0.9608], ["O", 0.6472, 0.7988, 0.7625], ["N", 0.5023, 0.5264, 0.6359], ["O", 0.9322, 0.7225, 0.8259], ["O", 0.8451, 0.6708, 0.9632], ["O", 0.3116, 0.6502, 0.6316], ["N", 0.0163, 0.2645, 0.754], ["Y", 0.9438, 0.3169, 0.7092], ["Y", 0.3528, 0.7455, 0.8832], ["N", 0.2672, 0.4389, 0.7936], ["N", 0.6735, 0.3619, 0.6352], ["Hf", 0.4998, 0.5562, 0.7167], ["Hf", 0.1352, 0.4775, 0.7652], ["Hf", 0.0582, 0.8929, 0.6708], ["O", 0.8238, 0.1904, 0.6298], ["N", 0.122, 0.2779, 0.8489], ["O", 0.6226, 0.0452, 0.7407], ["O", 0.8635, 0.1585, 0.9645], ["N", 0.2755, 0.3153, 0.9141], ["N", 0.2419, 0.8447, 0.7574], ["Y", 0.5763, 0.1872, 0.8679], ["Y", 0.7068, 0.7142, 0.9353], ["Hf", 0.1374, 0.1617, 0.9405], ["O", 0.1222, 0.2979, 0.6285], ["O", 0.6516, 0.759, 0.8268], ["N", 0.0706, 0.0043, 0.7808], ["Y", 0.1743, 0.6872, 0.7106], ["Hf", 0.3334, 0.5236, 0.9349], ["O", 0.5166, 0.0106, 0.9636], ["O", 0.6852, 0.8539, 0.9641], ["O", 0.3695, 0.2006, 0.7505], ["O", 0.1484, 0.8217, 0.6351], ["N", 0.3904, 0.7477, 0.8036], ["Y", 0.5101, 0.5979, 0.7912], ["Y", 0.0975, 0.6297, 0.9388], ["O", 0.7899, 0.3568, 0.84], ["O", 0.1953, 0.5494, 0.908], ["Y", 0.2448, 0.4457, 0.6612], ["N", 0.5212, 0.9563, 0.8609], ["O", 0.566, 0.4975, 0.7533], ["O", 0.0942, 0.51, 0.6788], ["Y", 0.2753, 0.8986, 0.8131], ["Y", 0.7542, 0.1756, 0.7776], ["O", 0.3151, 0.6014, 0.7378], ["Y", 0.8953, 0.2266, 0.8553], ["N", 0.8218, 0.0743, 0.8138], ["O", 0.9598, 0.4575, 0.9659], ["N", 0.3599, 0.3848, 0.6944], ["Y", 0.4874, 0.3329, 0.9314], ["Y", 0.7378, 0.9222, 0.7173], ["Y", 0.4623, 0.824, 0.6586], ["O", 0.3864, 0.5919, 0.8543], ["Hf", 0.6935, 0.7053, 0.6625], ["O", 0.3755, 0.8688, 0.6965], ["O", 0.6316, 0.4929, 0.8145], ["O", 0.345, 0.2044, 0.6332], ["Y", 0.5921, 0.5923, 0.8642], ["Y", 0.3305, 0.974, 0.9381], ["O", 0.5035, 0.1499, 0.9128], ["O", 0.669, 0.8514, 0.6324], ["O", 0.7952, 0.3775, 0.6924], ["O", 0.0892, 0.0376, 0.9021], ["Y", 0.1963, 0.2144, 0.7245], ["N", 0.6567, 0.5422, 0.691], ["N", 0.3074, 0.1554, 0.9599], ["O", 0.7749, 0.0993, 0.6884], ["O", 0.033, 0.5018, 0.8016], ["O", 0.1713, 0.3417, 0.9646], ["O", 0.4889, 0.1925, 0.6849], ["O", 0.5066, 0.6512, 0.9067], ["Y", 0.4472, 0.8322, 0.7583], ["O", 0.5069, 0.0082, 0.6315], ["N", 0.1631, 0.9968, 0.7087], ["O", 0.0283, 0.9953, 0.6308], ["Hf", 0.8434, 0.5146, 0.812], ["O", 0.7449, 0.382, 0.7743], ["Y", 0.0413, 0.8308, 0.8738], ["Y", 0.7137, 0.1851, 0.9386], ["Hf", 0.2364, 0.5629, 0.8268], ["O", 0.9915, 0.7008, 0.6906], ["O", 0.8392, 0.682, 0.6325], ["Y", 0.0844, 0.1994, 0.8009], ["O", 0.6546, 0.3287, 0.9624], ["O", 0.1523, 0.8272, 0.9655], ["O", 0.7747, 0.2181, 0.8932], ["O", 0.0017, 0.5163, 0.7376], ["O", 0.2232, 0.0315, 0.8493], ["O", 0.1914, 0.7137, 0.847], ["N", 0.8707, 0.8877, 0.6815], ["Hf", 0.4972, 0.3609, 0.6625], ["Y", 0.7857, 0.5222, 0.7302], ["N", 0.5058, 0.5164, 0.9594], ["Y", 0.8455, 0.8394, 0.7969], ["Y", 0.4073, 0.0609, 0.7215], ["N", 0.523, 0.0724, 0.8005], ["O", 0.8021, 0.702, 0.8897]]}, "structure_after_r2scan": {"lattice_angstrom": [[9.228, 5.328, 0.0], [-9.228, 5.328, 0.0], [0.0, 0.0, 45.98]], "sites_fractional": [["Si", 0.0008, 0.5016, 0.5871], ["Si", 0.1631, 0.8339, 0.5996], ["Si", 0.0091, 0.0001, 0.5958], ["Si", 0.162, 0.3277, 0.5945], ["Si", 0.3295, 0.6612, 0.5961], ["Si", 0.3364, 0.1748, 0.5981], ["Si", 0.4998, 0.5047, 0.5989], ["Si", 0.6675, 0.8385, 0.5964], ["Si", 0.4985, 0.0029, 0.5961], ["Si", 0.6643, 0.3378, 0.5986], ["Si", 0.8348, 0.6732, 0.5965], ["Si", 0.8289, 0.1719, 0.5948], ["C", 0.1677, 0.6705, 0.5828], ["C", 0.3301, 0.0013, 0.5845], ["C", 0.1691, 0.167, 0.5815], ["C", 0.3305, 0.4976, 0.5827], ["C", 0.4973, 0.833, 0.5831], ["C", 0.5016, 0.339, 0.5831], ["C", 0.6673, 0.6706, 0.5831], ["C", 0.8377, 0.0051, 0.5836], ["C", 0.6632, 0.1699, 0.5821], ["C", 0.8333, 0.5033, 0.5832], ["C", 0.0012, 0.8325, 0.5821], ["C", 0.9981, 0.334, 0.5807], ["Si", 0.1676, 0.6685, 0.5407], ["Si", 0.3321, 0.0006, 0.5425], ["Si", 0.1681, 0.1666, 0.5412], ["Si", 0.3339, 0.4992, 0.5417], ["Si", 0.4996, 0.8329, 0.5417], ["Si", 0.4999, 0.3339, 0.5422], ["Si", 0.6666, 0.6674, 0.5419], ["Si", 0.834, 0.0004, 0.5418], ["Si", 0.6649, 0.167, 0.5414], ["Si", 0.8323, 0.5002, 0.5407], ["Si", 0.0006, 0.8336, 0.5415], ["Si", 0.9997, 0.3327, 0.5398], ["C", 0.1667, 0.5, 0.5277], ["C", 0.3333, 0.8333, 0.5277], ["C", 0.1667, 1.0, 0.5277], ["C", 0.3333, 0.3333, 0.5277], ["C", 0.5, 0.6667, 0.5277], ["C", 0.5, 0.1667, 0.5277], ["C", 0.6667, 0.5, 0.5277], ["C", 0.8333, 0.8333, 0.5277], ["C", 0.6667, 1.0, 0.5277], ["C", 0.8333, 0.3333, 0.5277], ["C", 0.0, 0.6667, 0.5277], ["C", 0.0, 0.1667, 0.5277], ["Si", 0.1667, 0.5, 0.4865], ["Si", 0.3333, 0.8333, 0.4865], ["Si", 0.1667, 1.0, 0.4865], ["Si", 0.3333, 0.3333, 0.4865], ["Si", 0.5, 0.6667, 0.4865], ["Si", 0.5, 0.1667, 0.4865], ["Si", 0.6667, 0.5, 0.4865], ["Si", 0.8333, 0.8333, 0.4865], ["Si", 0.6667, 1.0, 0.4865], ["Si", 0.8333, 0.3333, 0.4865], ["Si", 0.0, 0.6667, 0.4865], ["Si", 0.0, 0.1667, 0.4865], ["C", 0.1667, 0.6667, 0.4728], ["C", 0.3333, 0.0, 0.4728], ["C", 0.1667, 0.1667, 0.4728], ["C", 0.3333, 0.5, 0.4728], ["C", 0.5, 0.8333, 0.4728], ["C", 0.5, 0.3333, 0.4728], ["C", 0.6667, 0.6667, 0.4728], ["C", 0.8333, 0.0, 0.4728], ["C", 0.6667, 0.1667, 0.4728], ["C", 0.8333, 0.5, 0.4728], ["C", 0.0, 0.8333, 0.4728], ["C", 0.0, 0.3333, 0.4728], ["Si", 0.1667, 0.6667, 0.4317], ["Si", 0.3333, 0.0, 0.4317], ["Si", 0.1667, 0.1667, 0.4317], ["Si", 0.3333, 0.5, 0.4317], ["Si", 0.5, 0.8333, 0.4317], ["Si", 0.5, 0.3333, 0.4317], ["Si", 0.6667, 0.6667, 0.4317], ["Si", 0.8333, 0.0, 0.4317], ["Si", 0.6667, 0.1667, 0.4317], ["Si", 0.8333, 0.5, 0.4317], ["Si", 0.0, 0.8333, 0.4317], ["Si", 0.0, 0.3333, 0.4317], ["C", 1.0, 0.5, 0.4181], ["C", 0.1667, 0.8333, 0.4181], ["C", 0.0, 0.0, 0.4181], ["C", 0.1667, 0.3333, 0.4181], ["C", 0.3333, 0.6667, 0.4181], ["C", 0.3333, 0.1667, 0.4181], ["C", 0.5, 0.5, 0.4181], ["C", 0.6667, 0.8333, 0.4181], ["C", 0.5, 1.0, 0.4181], ["C", 0.6667, 0.3333, 0.4181], ["C", 0.8333, 0.6667, 0.4181], ["C", 0.8333, 0.1667, 0.4181], ["Si", 1.0, 0.5, 0.377], ["Si", 0.1667, 0.8333, 0.377], ["Si", 0.0, 0.0, 0.377], ["Si", 0.1667, 0.3333, 0.377], ["Si", 0.3333, 0.6667, 0.377], ["Si", 0.3333, 0.1667, 0.377], ["Si", 0.5, 0.5, 0.377], ["Si", 0.6667, 0.8333, 0.377], ["Si", 0.5, 1.0, 0.377], ["Si", 0.6667, 0.3333, 0.377], ["Si", 0.8333, 0.6667, 0.377], ["Si", 0.8333, 0.1667, 0.377], ["C", 0.1667, 0.6667, 0.3632], ["C", 0.3333, 0.0, 0.3632], ["C", 0.1667, 0.1667, 0.3632], ["C", 0.3333, 0.5, 0.3632], ["C", 0.5, 0.8333, 0.3632], ["C", 0.5, 0.3333, 0.3632], ["C", 0.6667, 0.6667, 0.3632], ["C", 0.8333, 0.0, 0.3632], ["C", 0.6667, 0.1667, 0.3632], ["C", 0.8333, 0.5, 0.3632], ["C", 0.0, 0.8333, 0.3632], ["C", 0.0, 0.3333, 0.3632], ["H", 0.1667, 0.6667, 0.34], ["H", 0.3333, 0.0, 0.34], ["H", 0.1667, 0.1667, 0.34], ["H", 0.3333, 0.5, 0.34], ["H", 0.5, 0.8333, 0.34], ["H", 0.5, 0.3333, 0.34], ["H", 0.6667, 0.6667, 0.34], ["H", 0.8333, 0.0, 0.34], ["H", 0.6667, 0.1667, 0.34], ["H", 0.8333, 0.5, 0.34], ["H", 0.0, 0.8333, 0.34], ["H", 0.0, 0.3333, 0.34], ["Si", 0.9904, 0.4891, 0.0005], ["Si", 0.1651, 0.8279, 0.0006], ["Si", 0.9978, 0.9962, 0.0086], ["Si", 0.1685, 0.3385, 0.0004], ["Si", 0.3294, 0.6653, 0.9977], ["Si", 0.3319, 0.1628, 0.9982], ["Si", 0.5033, 0.502, 0.9968], ["Si", 0.6676, 0.832, 0.9989], ["Si", 0.5043, 0.998, 0.9994], ["Si", 0.6657, 0.3315, 0.9987], ["Si", 0.8326, 0.6634, 0.9988], ["Si", 0.8438, 0.1647, 1.0], ["C", 0.1615, 0.6608, 0.0136], ["C", 0.3344, 0.9979, 0.0127], ["C", 0.1665, 0.1665, 0.013], ["C", 0.3363, 0.5012, 0.0128], ["C", 0.4998, 0.8308, 0.0127], ["C", 0.4979, 0.3308, 0.0121], ["C", 0.6678, 0.666, 0.0129], ["C", 0.8319, 0.9961, 0.0151], ["C", 0.6722, 0.1663, 0.0124], ["C", 0.8291, 0.4972, 0.0138], ["C", 0.9998, 0.8303, 0.014], ["C", 0.0022, 0.3311, 0.0148], ["Si", 0.1661, 0.6653, 0.0543], ["Si", 0.3344, 0.9999, 0.0542], ["Si", 0.1673, 0.1674, 0.0554], ["Si", 0.3343, 0.5012, 0.0539], ["Si", 0.4994, 0.832, 0.0539], ["Si", 0.4999, 0.3331, 0.0537], ["Si", 0.6658, 0.6656, 0.0539], ["Si", 0.832, 0.9991, 0.0559], ["Si", 0.668, 0.1671, 0.054], ["Si", 0.8316, 0.4992, 0.0544], ["Si", 0.9994, 0.8317, 0.0557], ["Si", 0.0005, 0.3336, 0.0551], ["C", 0.1667, 0.5, 0.0683], ["C", 0.3333, 0.8333, 0.0683], ["C", 0.1667, 1.0, 0.0683], ["C", 0.3333, 0.3333, 0.0683], ["C", 0.5, 0.6667, 0.0683], ["C", 0.5, 0.1667, 0.0683], ["C", 0.6667, 0.5, 0.0683], ["C", 0.8333, 0.8333, 0.0683], ["C", 0.6667, 1.0, 0.0683], ["C", 0.8333, 0.3333, 0.0683], ["C", 0.0, 0.6667, 0.0683], ["C", 0.0, 0.1667, 0.0683], ["Si", 0.1667, 0.5, 0.1095], ["Si", 0.3333, 0.8333, 0.1095], ["Si", 0.1667, 1.0, 0.1095], ["Si", 0.3333, 0.3333, 0.1095], ["Si", 0.5, 0.6667, 0.1095], ["Si", 0.5, 0.1667, 0.1095], ["Si", 0.6667, 0.5, 0.1095], ["Si", 0.8333, 0.8333, 0.1095], ["Si", 0.6667, 1.0, 0.1095], ["Si", 0.8333, 0.3333, 0.1095], ["Si", 0.0, 0.6667, 0.1095], ["Si", 0.0, 0.1667, 0.1095], ["C", 0.1667, 0.6667, 0.1232], ["C", 0.3333, 0.0, 0.1232], ["C", 0.1667, 0.1667, 0.1232], ["C", 0.3333, 0.5, 0.1232], ["C", 0.5, 0.8333, 0.1232], ["C", 0.5, 0.3333, 0.1232], ["C", 0.6667, 0.6667, 0.1232], ["C", 0.8333, 0.0, 0.1232], ["C", 0.6667, 0.1667, 0.1232], ["C", 0.8333, 0.5, 0.1232], ["C", 0.0, 0.8333, 0.1232], ["C", 0.0, 0.3333, 0.1232], ["Si", 0.1667, 0.6667, 0.1643], ["Si", 0.3333, 0.0, 0.1643], ["Si", 0.1667, 0.1667, 0.1643], ["Si", 0.3333, 0.5, 0.1643], ["Si", 0.5, 0.8333, 0.1643], ["Si", 0.5, 0.3333, 0.1643], ["Si", 0.6667, 0.6667, 0.1643], ["Si", 0.8333, 0.0, 0.1643], ["Si", 0.6667, 0.1667, 0.1643], ["Si", 0.8333, 0.5, 0.1643], ["Si", 0.0, 0.8333, 0.1643], ["Si", 0.0, 0.3333, 0.1643], ["C", 1.0, 0.5, 0.1779], ["C", 0.1667, 0.8333, 0.1779], ["C", 0.0, 0.0, 0.1779], ["C", 0.1667, 0.3333, 0.1779], ["C", 0.3333, 0.6667, 0.1779], ["C", 0.3333, 0.1667, 0.1779], ["C", 0.5, 0.5, 0.1779], ["C", 0.6667, 0.8333, 0.1779], ["C", 0.5, 1.0, 0.1779], ["C", 0.6667, 0.3333, 0.1779], ["C", 0.8333, 0.6667, 0.1779], ["C", 0.8333, 0.1667, 0.1779], ["Si", 1.0, 0.5, 0.219], ["Si", 0.1667, 0.8333, 0.219], ["Si", 0.0, 0.0, 0.219], ["Si", 0.1667, 0.3333, 0.219], ["Si", 0.3333, 0.6667, 0.219], ["Si", 0.3333, 0.1667, 0.219], ["Si", 0.5, 0.5, 0.219], ["Si", 0.6667, 0.8333, 0.219], ["Si", 0.5, 1.0, 0.219], ["Si", 0.6667, 0.3333, 0.219], ["Si", 0.8333, 0.6667, 0.219], ["Si", 0.8333, 0.1667, 0.219], ["C", 0.1667, 0.6667, 0.2328], ["C", 0.3333, 0.0, 0.2328], ["C", 0.1667, 0.1667, 0.2328], ["C", 0.3333, 0.5, 0.2328], ["C", 0.5, 0.8333, 0.2328], ["C", 0.5, 0.3333, 0.2328], ["C", 0.6667, 0.6667, 0.2328], ["C", 0.8333, 0.0, 0.2328], ["C", 0.6667, 0.1667, 0.2328], ["C", 0.8333, 0.5, 0.2328], ["C", 0.0, 0.8333, 0.2328], ["C", 0.0, 0.3333, 0.2328], ["H", 0.1667, 0.6667, 0.256], ["H", 0.3333, 0.0, 0.256], ["H", 0.1667, 0.1667, 0.256], ["H", 0.3333, 0.5, 0.256], ["H", 0.5, 0.8333, 0.256], ["H", 0.5, 0.3333, 0.256], ["H", 0.6667, 0.6667, 0.256], ["H", 0.8333, 0.0, 0.256], ["H", 0.6667, 0.1667, 0.256], ["H", 0.8333, 0.5, 0.256], ["H", 0.0, 0.8333, 0.256], ["H", 0.0, 0.3333, 0.256], ["O", 0.2079, 0.802, 0.9044], ["O", 0.4848, 0.333, 0.8727], ["Y", 0.5164, 0.269, 0.7854], ["Hf", 0.105, 0.9042, 0.7526], ["Y", 0.6601, 0.1769, 0.662], ["Y", 0.8895, 0.5252, 0.6597], ["O", 0.8989, 0.7348, 0.7588], ["N", 0.5582, 0.7325, 0.6901], ["Hf", 0.2512, 0.1921, 0.8742], ["Hf", 0.5976, 0.9051, 0.8232], ["Y", 0.9321, 0.0954, 0.655], ["O", 0.0782, 0.2411, 0.6874], ["N", 0.3108, 0.6587, 0.961], ["O", 0.6061, 0.7344, 0.7517], ["N", 0.501, 0.5197, 0.6359], ["O", 0.9269, 0.6856, 0.8304], ["O", 0.8459, 0.673, 0.9638], ["O", 0.3115, 0.647, 0.6316], ["N", 0.0112, 0.2391, 0.754], ["Y", 0.9401, 0.3052, 0.7093], ["Y", 0.37, 0.7372, 0.8833], ["N", 0.2677, 0.4241, 0.7941], ["N", 0.6762, 0.3576, 0.6354], ["Hf", 0.5182, 0.5557, 0.7166], ["Hf", 0.1295, 0.4515, 0.7653], ["Hf", 0.057, 0.8877, 0.6714], ["O", 0.8288, 0.1908, 0.6298], ["N", 0.1087, 0.2205, 0.851], ["O", 0.6241, 0.0243, 0.7421], ["O", 0.8666, 0.1523, 0.9653], ["N", 0.2854, 0.3097, 0.914], ["N", 0.2419, 0.8335, 0.7559], ["Y", 0.5782, 0.1668, 0.8671], ["Y", 0.7108, 0.711, 0.9346], ["Hf", 0.1495, 0.1645, 0.9397], ["O", 0.1273, 0.3021, 0.6289], ["O", 0.6537, 0.7367, 0.8242], ["N", 0.1041, 0.9762, 0.7938], ["Y", 0.1655, 0.675, 0.7117], ["Hf", 0.3404, 0.5185, 0.9353], ["O", 0.5114, 0.0047, 0.9637], ["O", 0.6894, 0.8509, 0.9641], ["O", 0.3409, 0.1602, 0.7538], ["O", 0.1476, 0.8153, 0.6351], ["N", 0.4026, 0.7395, 0.8014], ["Y", 0.5124, 0.5759, 0.7896], ["Y", 0.1063, 0.6214, 0.9385], ["O", 0.7934, 0.3203, 0.8399], ["O", 0.2047, 0.5417, 0.9078], ["Y", 0.2475, 0.4473, 0.6623], ["N", 0.5681, 0.9465, 0.8632], ["O", 0.5684, 0.4641, 0.7524], ["O", 0.0827, 0.5016, 0.6778], ["Y", 0.2831, 0.9024, 0.812], ["Y", 0.7604, 0.1583, 0.7781], ["O", 0.2924, 0.5737, 0.736], ["Y", 0.8825, 0.1762, 0.8576], ["N", 0.826, 0.0441, 0.812], ["O", 0.962, 0.457, 0.9661], ["N", 0.3684, 0.3837, 0.6941], ["Y", 0.4998, 0.3306, 0.9308], ["Y", 0.7377, 0.9099, 0.7163], ["Y", 0.4605, 0.8209, 0.6586], ["O", 0.3889, 0.5803, 0.8533], ["Hf", 0.6909, 0.7, 0.661], ["O", 0.3722, 0.8551, 0.6977], ["O", 0.6323, 0.468, 0.8146], ["O", 0.346, 0.1976, 0.6331], ["Y", 0.5985, 0.5805, 0.8635], ["Y", 0.3273, 0.9706, 0.9371], ["O", 0.5068, 0.141, 0.9125], ["O", 0.6685, 0.8492, 0.6322], ["O", 0.7901, 0.3677, 0.6943], ["O", 0.1138, 0.0236, 0.9049], ["Y", 0.2056, 0.2179, 0.7227], ["N", 0.6685, 0.5414, 0.6904], ["N", 0.3107, 0.1529, 0.9605], ["O", 0.7737, 0.0911, 0.6881], ["O", 0.0388, 0.4905, 0.8022], ["O", 0.1734, 0.3372, 0.9645], ["O", 0.4909, 0.1852, 0.6849], ["O", 0.5108, 0.642, 0.9064], ["Y", 0.4395, 0.806, 0.7549], ["O", 0.5068, 0.0055, 0.6316], ["N", 0.1638, 0.9964, 0.7087], ["O", 0.0314, 0.9936, 0.6308], ["Hf", 0.8427, 0.4818, 0.814], ["O", 0.7521, 0.3659, 0.775], ["Y", 0.0608, 0.8156, 0.8737], ["Y", 0.7137, 0.1751, 0.9392], ["Hf", 0.2493, 0.5703, 0.8247], ["O", 0.9895, 0.6973, 0.6922], ["O", 0.8401, 0.6771, 0.6323], ["Y", 0.0924, 0.1776, 0.8027], ["O", 0.6567, 0.3223, 0.9628], ["O", 0.1538, 0.8209, 0.9654], ["O", 0.7816, 0.2119, 0.8948], ["O", 0.9974, 0.4999, 0.7387], ["O", 0.2607, 0.021, 0.8538], ["O", 0.2091, 0.7188, 0.8465], ["N", 0.8698, 0.8821, 0.6805], ["Hf", 0.4936, 0.3512, 0.6619], ["Y", 0.7956, 0.5216, 0.7322], ["N", 0.5118, 0.5109, 0.9594], ["Y", 0.8678, 0.8166, 0.8025], ["Y", 0.4039, 0.0487, 0.7206], ["N", 0.5324, 0.0671, 0.8037], ["O", 0.8074, 0.6949, 0.8901]]}, "definitions": "The barrier for holes is the channel's valence edge less the insulator's, and that for electrons is the insulator's conduction edge less the channel's. By our own rule, the glass's valence edge passes over one filled level for every 20 anions, which in oxides usually puts it 0.2 to 0.7 eV under the highest, and with nitrogen can put it further. Its conduction edge passes over up to as many empty levels that are spread over fewer than ten atoms.", "run_times": ["r²SCAN and HSE06 on the channel's crystal (8 atoms): 8 s on 16 vCPUs (Intel Xeon).", "melt, quench and vibrations of the glass with PET-MAD, 6 runs (97 atoms): 1,109 to 1,842 s each on 4 vCPUs (AMD EPYC).", "r²SCAN relaxation of the glass in the DFT code, 6 runs (97 atoms): 119 to 697 s each on 16 vCPUs (AMD EPYC, Intel Xeon).", "levels of the glass in the DFT code, once with HSE06 and twice with dielectric-dependent PBE0, 6 runs (97 atoms): 278 to 493 s each on 16 vCPUs (AMD EPYC, Intel Xeon).", "melt and quench of the insulator on the channel with PET-MAD, 10 runs (276 atoms): 1,181 to 1,949 s each on 16 vCPUs (AMD EPYC).", "r²SCAN relaxation of the stack in the DFT code, 10 runs (372 atoms): 397 to 1,478 s each on 16 vCPUs (AMD EPYC, Intel Xeon)."]}